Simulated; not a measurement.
{"material": "monolayer PdSe₂ on Cu(100)", "family": "contacts to monolayer semiconductors", "design": {"channel": "PdSe2", "contact": "Cu", "face": "(100)"}, "system": "monolayer PdSe₂ on Cu(100)", "channel": "PdSe₂", "contact": "Cu", "contact_structure": "fcc", "contact_face": "(100)", "method": "One unstrained sheet on a slab of the contact, relaxed in r²SCAN+rVV10 by our DFT code, with 0.1 eV of Gaussian smearing, from a structure that the learned potential PET-MAD had chosen and relaxed. The free sheet's HSE06 band edges, with spin–orbit shifts from r²SCAN in VASP, are placed by the electrostatic potential at the sheet's innermost atoms. The values are the cells' weighted mean.", "check_against_measurements": {"summary": "Against published spectra of 18 monolayers on clean conductors (such as those of Bruix et al.), hole barriers were 0.20 eV off (root mean square, and 0.64 at worst), and the change from one channel to another 0.13 eV off, while three monolayer transistors' electron barriers (Xing et al. and Liu et al.) were 0.16 to 0.63 eV under the calculated ones. The change from one contact to another is much less sure: in those spectra it was 0.23 eV off, no better than predicting no change (0.20), and in devices, mostly of thicker flakes that were calculated as one sheet, it was 0.34 eV off against 0.42, a gain that rests on one laboratory's series, with only 5 of 14 large calculated changes measured at half their size or more. One more measured contact gave no result, as its relaxation didn't settle. A later comparison, with one spectrum each of MoSSe, WSSe, PtTe₂, phosphorene, arsenene and PbI₂ (such as that of Sakano et al.), was worse: their hole barriers were 0.38 eV off (0.73 for phosphorene), and a change of channel 0.41 eV, against 0.73 for predicting none. Beyond those, only the dichalcogenides of Mo and W, PtSe₂, InSe and GaSe were compared. The other properties, the metallic compounds and most of the other contacts weren't.", "properties": {"electron barrier": {"bar": "missed, with an error of 0.23 eV in a change of contact in spectra, against 0.20 for predicting no change, though it met the bar in devices and, over all the spectra, for a change of channel", "least_change_taken_as_resolved": "0.45 eV"}, "hole barrier": {"bar": "missed, with an error of 0.23 eV in a change of contact in spectra, against 0.20 for predicting no change, though it met the bar in devices and, over all the spectra, for a change of channel", "least_change_taken_as_resolved": "0.45 eV"}}, "failed": {"a barrier's change between two contacts, against spectra": "an error in a change of 0.23 eV, against a bar of 0.40 and 0.20 for predicting no change, though it beat that against devices"}}, "limits": "This is an ideal, clean and static contact to an undoped sheet, unlike a metal that is evaporated straight onto one. The free sheet's edges are moved rigidly, which leaves out the contact's screening of the gap and the mixing of their states. Barriers read from transistors can be far lower. Only pure Fe, Co and Ni have spin, and no charge density wave is looked for, though a contact's free top layer can relax into one. The sheet can shift one thin slab's work function by up to about 0.3 eV.", "caution": "Some of these results are doubtful; see the notes after them.", "definitions": "The electron barrier is the sheet's conduction edge less the Fermi level, and the hole barrier the Fermi level less its valence edge. The spacing is between the two facing planes of atoms. The work of separation parts the two without letting either relax.", "free_sheet": {"structure": "pentagonal", "lattice_A": [5.642, 5.847], "ionisation_energy_eV": 5.971, "electron_affinity_eV": 3.726}, "values": {"electron_barrier_eV": 0.912, "hole_barrier_eV": 1.333, "work_function_of_slab_underside_eV": 4.592, "vacuum_level_change_on_adding_sheet_eV": 0.529, "rigid_work_of_separation_J_per_m2": 1.977, "spacing_between_outer_planes_A": 1.866}, "cells": [{"contact_thickness": "5 planes", "contact_strains": [0.0384, 0.002], "area_A2": 32.98, "weight": 0.5, "values": {"electron_barrier_eV": 0.901, "hole_barrier_eV": 1.344, "work_function_of_slab_underside_eV": 4.576, "vacuum_level_change_on_adding_sheet_eV": 0.526, "rigid_work_of_separation_J_per_m2": 1.932, "spacing_between_outer_planes_A": 1.872}, "largest_force_eV_per_A": 0.016, "structure_from_learned_potential": {"cell_A": [[5.642, 0.0, 0.0], [0.0, 5.847, 0.0], [0.0, 0.0, 24.553]], "symbols": ["Se", "Se", "Pd", "Pd", "Se", "Se", "Cu", "Cu", "Cu", "Cu", "Cu", "Cu", "Cu", "Cu", "Cu", "Cu", "Cu", "Cu", "Cu", "Cu", "Cu", "Cu", "Cu", "Cu", "Cu", "Cu", "Cu", "Cu", "Cu", "Cu", "Cu"], "positions_A": [[4.522, 0.728, 17.474], [6.014, 3.618, 17.553], [6.576, 1.512, 16.401], [9.555, 4.422, 16.598], [7.306, 5.065, 15.722], [8.902, 2.175, 15.976], [4.543, 2.319, 13.928], [2.245, 1.178, 13.922], [-0.018, 0.006, 13.947], [3.418, 4.68, 13.91], [1.092, 3.476, 13.93], [0.564, 1.754, 12.195], [3.949, 0.585, 12.195], [1.692, 5.262, 12.195], [5.077, 4.093, 12.195], [2.821, 2.923, 12.195], [2.257, 1.169, 10.449], [0.0, 5.847, 10.449], [3.385, 4.677, 10.449], [1.128, 3.508, 10.449], [4.513, 2.339, 10.449], [3.949, 0.585, 8.688], [1.692, 5.262, 8.688], [5.077, 4.093, 8.688], [2.821, 2.923, 8.688], [0.564, 1.754, 8.688], [0.0, 0.0, 7.0], [3.385, 4.677, 7.0], [1.128, 3.508, 7.0], [4.513, 2.339, 7.0], [2.257, 1.169, 7.0]]}, "structure_after_dft": {"cell_A": [[5.642, 0.0, 0.0], [0.0, 5.847, 0.0], [0.0, 0.0, 24.553]], "symbols": ["Se", "Se", "Pd", "Pd", "Se", "Se", "Cu", "Cu", "Cu", "Cu", "Cu", "Cu", "Cu", "Cu", "Cu", "Cu", "Cu", "Cu", "Cu", "Cu", "Cu", "Cu", "Cu", "Cu", "Cu", "Cu", "Cu", "Cu", "Cu", "Cu", "Cu"], "positions_A": [[4.569, 0.738, 17.465], [5.954, 3.576, 17.604], [6.55, 1.583, 16.291], [9.565, 4.464, 16.558], [7.321, 5.115, 15.62], [8.92, 2.218, 15.952], [4.543, 2.325, 13.916], [2.25, 1.178, 13.912], [-0.022, 0.016, 13.919], [3.425, 4.688, 13.902], [1.085, 3.464, 13.923], [0.564, 1.754, 12.187], [3.949, 0.585, 12.187], [1.692, 5.262, 12.187], [5.077, 4.093, 12.187], [2.821, 2.923, 12.187], [2.257, 1.169, 10.45], [0.0, 5.847, 10.45], [3.385, 4.677, 10.45], [1.128, 3.508, 10.45], [4.513, 2.339, 10.45], [3.949, 0.585, 8.711], [1.692, 5.262, 8.711], [5.077, 4.093, 8.711], [2.821, 2.923, 8.711], [0.564, 1.754, 8.711], [0.0, 0.0, 7.032], [3.385, 4.677, 7.032], [1.128, 3.508, 7.032], [4.513, 2.339, 7.032], [2.257, 1.169, 7.032]]}}, {"contact_thickness": "6 planes", "contact_strains": [0.0384, 0.002], "area_A2": 32.98, "weight": 0.5, "values": {"electron_barrier_eV": 0.922, "hole_barrier_eV": 1.323, "work_function_of_slab_underside_eV": 4.608, "vacuum_level_change_on_adding_sheet_eV": 0.531, "rigid_work_of_separation_J_per_m2": 2.023, "spacing_between_outer_planes_A": 1.861}, "largest_force_eV_per_A": 0.013, "structure_from_learned_potential": {"cell_A": [[5.642, 0.0, 0.0], [0.0, 5.847, 0.0], [0.0, 0.0, 26.3]], "symbols": ["Se", "Se", "Pd", "Pd", "Se", "Se", "Cu", "Cu", "Cu", "Cu", "Cu", "Cu", "Cu", "Cu", "Cu", "Cu", "Cu", "Cu", "Cu", "Cu", "Cu", "Cu", "Cu", "Cu", "Cu", "Cu", "Cu", "Cu", "Cu", "Cu", "Cu", "Cu", "Cu", "Cu", "Cu", "Cu"], "positions_A": [[1.136, 1.893, 19.229], [2.631, 4.786, 19.3], [3.191, 2.676, 18.156], [6.168, 5.586, 18.351], [3.92, 6.23, 17.472], [5.517, 3.34, 17.73], [4.502, 2.349, 15.67], [2.239, 1.178, 15.698], [0.034, 0.004, 15.658], [3.348, 4.645, 15.676], [1.157, 3.488, 15.678], [0.564, 1.754, 13.94], [3.949, 0.585, 13.94], [1.692, 5.262, 13.94], [5.077, 4.093, 13.94], [2.821, 2.923, 13.94], [2.257, 1.169, 12.196], [0.0, 5.847, 12.196], [3.385, 4.677, 12.196], [1.128, 3.508, 12.196], [4.513, 2.339, 12.196], [3.949, 0.585, 10.453], [1.692, 5.262, 10.453], [5.077, 4.093, 10.453], [2.821, 2.923, 10.453], [0.564, 1.754, 10.453], [0.0, 0.0, 8.691], [3.385, 4.677, 8.691], [1.128, 3.508, 8.691], [4.513, 2.339, 8.691], [2.257, 1.169, 8.691], [1.692, 5.262, 7.0], [5.077, 4.093, 7.0], [2.821, 2.923, 7.0], [0.564, 1.754, 7.0], [3.949, 0.585, 7.0]]}, "structure_after_dft": {"cell_A": [[5.642, 0.0, 0.0], [0.0, 5.847, 0.0], [0.0, 0.0, 26.3]], "symbols": ["Se", "Se", "Pd", "Pd", "Se", "Se", "Cu", "Cu", "Cu", "Cu", "Cu", "Cu", "Cu", "Cu", "Cu", "Cu", "Cu", "Cu", "Cu", "Cu", "Cu", "Cu", "Cu", "Cu", "Cu", "Cu", "Cu", "Cu", "Cu", "Cu", "Cu", "Cu", "Cu", "Cu", "Cu", "Cu"], "positions_A": [[1.194, 1.916, 19.21], [2.55, 4.754, 19.334], [3.139, 2.782, 17.98], [6.189, 5.653, 18.27], [3.938, 6.302, 17.347], [5.526, 3.4, 17.693], [4.51, 2.354, 15.653], [2.232, 1.189, 15.666], [0.039, 0.012, 15.637], [3.337, 4.629, 15.677], [1.159, 3.493, 15.665], [0.564, 1.754, 13.928], [3.949, 0.585, 13.928], [1.692, 5.262, 13.928], [5.077, 4.093, 13.928], [2.821, 2.923, 13.928], [2.257, 1.169, 12.195], [0.0, 5.847, 12.195], [3.385, 4.677, 12.195], [1.128, 3.508, 12.195], [4.513, 2.339, 12.195], [3.949, 0.585, 10.468], [1.692, 5.262, 10.468], [5.077, 4.093, 10.468], [2.821, 2.923, 10.468], [0.564, 1.754, 10.468], [0.0, 0.0, 8.726], [3.385, 4.677, 8.726], [1.128, 3.508, 8.726], [4.513, 2.339, 8.726], [2.257, 1.169, 8.726], [1.692, 5.262, 7.045], [5.077, 4.093, 7.045], [2.821, 2.923, 7.045], [0.564, 1.754, 7.045], [3.949, 0.585, 7.045]]}}], "notes_on_the_results": {"notes": ["a bond in the sheet has changed by over 10%, so the barriers only say where the free sheet's edges would lie"]}, "run_times": ["starting structure from the learned potential PET-MAD, 2 runs (31 to 36 atoms): 23 to 33 s each on 16 vCPUs (AMD EPYC, Intel Xeon).", "r²SCAN+rVV10 relaxation in our DFT code, 2 runs (31 to 36 atoms): 179 to 266 s each on 16 vCPUs (AMD EPYC).", "r²SCAN+rVV10 single point in our DFT code, 2 runs (31 to 36 atoms): 118 to 137 s each on 16 vCPUs (AMD EPYC, Intel Xeon).", "r²SCAN+rVV10 single points on the whole and its two parts in our DFT code, 2 runs (31 to 36 atoms): 83 to 89 s each on 16 vCPUs (AMD EPYC)."]}